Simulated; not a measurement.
{"property": "segregation of a dopant, solute or vacancy to a planar fault", "host": "Ag", "host_structure": "fcc", "fault": "intrinsic stacking fault on (1 1 1)", "guest": "Au on a site of Ag", "series": ["Guests on sites of Ag at the intrinsic stacking fault on (1 1 1) in fcc Ag"], "definition": "A segregation energy is that of the cell with the guest at a site, less that with it at the reference, 13.1 Å from the fault's middle. A negative one means that the fault binds the guest.", "method": "r²SCAN in VASP 6.6.1, with plane waves and PAW, in a fixed periodic cell of 132 sites, in which the faults lie 26 Å apart and the guest 10.1 Å from its images. The learned potential PET-MAD, which knows no charge, relaxed 15 starts, with the guest or its neighbours pushed off each site. r²SCAN relaxed every atom, from each ideal site, with no shake to break a start's symmetry. It took the PAW files Ag and Au, and our own optimiser moved the atoms. Any Bader charges are critic2's, on VASP's grid, and any moments are within the PAW spheres. The plane waves had a cutoff of 350 eV, with Gaussian smearing of 0.2 eV, and energies are taken to zero width. It was relaxed on 4×4×1 k-points, and its energy is on 6×6×2. Each final structure was run with and without spin, on the coarser mesh, and the lower state kept. PBEsol and RPBE repeated the main sites as single points on r²SCAN's structures, at 350 and 350 eV. The structures were scaled by 0.987 for PBEsol and 1.026 for RPBE, which brings the pure host to that functional's own volume. There is no spin–orbit coupling, and no vibration or temperature. Neighbours are listed out to 3.54 Å, or to 1.22 times the nearest one's distance if that is more. The clean fault's and the perfect crystal's values are from smaller cells, with their own meshes and cutoffs.", "known_errors": "No segregation energy has been checked directly. The changes that they imply in an intrinsic fault's energy missed their check against four measured alloys of Cu and Ag, with 5 to 10% of solute: all fell, as measured, but the median error was 75% (8 mJ/m²), and the three of Cu fell too far. Wider or longer cells, or denser k-meshes, moved the energies of ten substitutional solutes in nonmagnetic elemental metals by 0.005 eV (5%) on average, and at most by 0.02. Larger cells weren't tried in compounds. A search with three times the starts and no symmetry changed one of 13 cases drawn at random, none of them an interstitial, by over 0.01 eV. That was Ni in TiN, by 0.06, which can leave its site in several directions. A metal's expansion is an estimate, corrected by the finer mesh's stress and a guessed stiffness, and can differ by 0.05 Å from its relaxed structure's. Any checks and tests that are quoted were made in another program, our DFT code, on like cells. On six nonmagnetic solutes in metals, the two programs' segregation energies differed on average by 0.005 eV (6%) in r²SCAN, and 0.006 (9%) in PBEsol and RPBE.", "segregation_energy_on_the_site_nearest_the_fault's_middle_eV": {"r2SCAN": 0.004, "PBEsol": 0.004, "RPBE": 0.003}, "agreement": "Every method is within 0.01 of zero.", "lowest_site_near_the_fault": {"height_ang": -5.94, "segregation_energy_eV": {"r2SCAN": 0.0, "PBEsol": -0.001, "RPBE": 0.0}}, "sites": [{"height_ang": -1.19, "segregation_energy_eV": {"r2SCAN": 0.004, "PBEsol": 0.004, "RPBE": 0.003}, "r2SCAN": {"without_the_guest": {"stacking": "hexagonal", "neighbours_ang": "9 Ag at 2.905, 3 Ag at 2.912"}, "neighbours_ang": "9 Ag at 2.907, 3 Ag at 2.914", "move_off_the_site_ang": 0.0, "bader_charge_e": -0.4, "segregation_on_the_coarser_mesh_eV": 0.002}}, {"height_ang": -3.57, "segregation_energy_eV": {"r2SCAN": 0.001, "PBEsol": 0.0, "RPBE": 0.001}, "r2SCAN": {"without_the_guest": {"stacking": "cubic", "neighbours_ang": "12 Ag at 2.905"}, "neighbours_ang": "9 Ag at 2.906, 3 Ag at 2.910", "move_off_the_site_ang": 0.0, "bader_charge_e": -0.4, "segregation_on_the_coarser_mesh_eV": 0.001}}, {"height_ang": -5.94, "segregation_energy_eV": {"r2SCAN": 0.0, "PBEsol": -0.001, "RPBE": 0.0}, "r2SCAN": {"without_the_guest": {"stacking": "cubic", "neighbours_ang": "12 Ag at 2.904"}, "neighbours_ang": "12 Ag at 2.906", "move_off_the_site_ang": 0.0, "bader_charge_e": -0.4, "segregation_on_the_coarser_mesh_eV": 0.0}}, {"height_ang": -10.68, "segregation_energy_eV": {"r2SCAN": 0.0}, "r2SCAN": {"without_the_guest": {"stacking": "cubic", "neighbours_ang": "12 Ag at 2.904"}, "neighbours_ang": "12 Ag at 2.906", "move_off_the_site_ang": 0.0, "bader_charge_e": -0.4, "segregation_on_the_coarser_mesh_eV": 0.0}}, {"height_ang": -13.05, "role": "the reference", "stands_at_eV": 0.0, "r2SCAN": {"without_the_guest": {"stacking": "cubic", "neighbours_ang": "12 Ag at 2.904"}, "neighbours_ang": "12 Ag at 2.906", "move_off_the_site_ang": 0.0, "bader_charge_e": -0.4}}], "change_in_the_fault's_energy_for_each_percent_of_those_sites_mJ_per_m2": {"about": "It's an estimate for dilute guests spread at random, with no segregation. One part sums the energies on the 6 atomic planes of Ag nearest the fault, and is uncertain by about 0.7, from the reference alone. The other is from the clean fault's energies in our DFT code under biaxial strains of ±2%, as each per cent changes the lattice by +0.015%, taken as alike along all axes.", "r2SCAN": 0.3, "its_parts": {"from_the_sites": 0.2, "from_the_lattice": 0.0}}, "relaxation_volume_at_the_reference_from_the_cell's_pressure_r2SCAN_ang3": 0.8, "clean_fault_r2SCAN": {"energy_mJ_per_m2": 19.3, "expansion_along_the_normal_ang": 0.02, "volume_for_each_site_ang3": 17.33}, "perfect_crystal_r2SCAN": {"space_group": "Fm-3m (225)", "unstrained_cell_to_which_the_indices_refer": {"a_ang": 4.106, "b_ang": 4.106, "c_ang": 4.106, "alpha": 90.0, "beta": 90.0, "gamma": 90.0}, "bulk_modulus_at_fixed_shape_and_sites_GPa": 103}, "structures_r2SCAN": {"about": "The atoms are those nearest the guest, in Å from it, with z along the fault's normal.", "cell_ang": [[8.711, -5.029, 0.0], [0.0, 10.058, 0.0], [0.0, 0.0, 26.105]], "at_a_height_of_-1.19_ang": ["Au 0.000 0.000 0.000", "Ag 1.452 2.517 0.001", "Ag 2.906 -0.001 0.001", "Ag -1.454 -2.516 0.001", "Ag 1.454 -2.516 0.001", "Ag -2.906 -0.001 0.001", "Ag -1.452 2.517 0.001", "Ag 1.453 0.839 -2.377", "Ag 0.000 -1.677 -2.377", "Ag -1.453 0.839 -2.377", "Ag 1.452 0.838 2.383", "Ag 0.000 -1.677 2.383", "Ag -1.452 0.838 2.383", "Ag -2.908 -1.679 -2.378", "Ag 2.908 -1.679 -2.378", "Ag 0.000 3.358 -2.378", "Ag -2.908 -1.679 2.384", "Ag 2.908 -1.679 2.384", "Ag 0.000 3.357 2.384", "Ag 0.000 0.000 4.758", "Ag 4.355 2.514 0.001", "Ag 0.000 -5.028 0.001", "Ag -4.355 2.514 0.001", "Ag 2.902 3.353 -2.375", "Ag 4.354 0.837 -2.375", "Ag -1.453 -4.189 -2.375", "Ag 1.453 -4.189 -2.375", "Ag -4.354 0.837 -2.375", "Ag -2.902 3.353 -2.375", "Ag 2.902 3.352 2.381"], "at_the_reference": ["Au 0.000 0.000 0.000", "Ag 1.453 0.839 -2.373", "Ag 1.453 2.517 0.000", "Ag 2.906 0.000 0.000", "Ag -1.453 -0.839 2.373", "Ag -1.453 -2.517 0.000", "Ag 1.453 -0.839 2.373", "Ag 0.000 -1.677 -2.373", "Ag 1.453 -2.517 0.000", "Ag -2.906 0.000 0.000", "Ag 0.000 1.677 2.373", "Ag -1.453 0.839 -2.373", "Ag -1.453 2.517 0.000", "Ag 2.908 1.679 2.375", "Ag -2.908 -1.679 -2.375", "Ag 0.000 -3.357 2.375", "Ag 2.908 -1.679 -2.375", "Ag -2.908 1.679 2.375", "Ag 0.000 3.357 -2.375", "Ag -4.354 -0.837 2.372", "Ag 2.902 3.353 -2.372", "Ag -2.902 -3.353 2.372", "Ag 4.354 0.837 -2.372", "Ag -1.453 -4.189 -2.372", "Ag 0.000 5.029 0.000", "Ag 2.902 -3.353 2.372", "Ag 1.453 -4.189 -2.372", "Ag 4.354 -0.837 2.372", "Ag -4.354 0.837 -2.372", "Ag -4.355 2.515 0.000"]}, "run_times": ["r²SCAN relaxation of the perfect crystal, in VASP (1 atoms): 360 s on 16 vCPUs (AMD EPYC).", "r²SCAN relaxation of a fault, with single points of it and of the perfect crystal, in VASP (11 atoms): 1,872 s on 32 vCPUs (AMD EPYC).", "a search of a guest's sites and forms on the learned potential PET-MAD (132 atoms): 46 s on 16 vCPUs (AMD EPYC).", "r²SCAN runs of the wide cell without a guest, in VASP, 2 runs (132 atoms): 3,329 to 11,358 s each on 32 vCPUs (AMD EPYC, Intel Xeon).", "r²SCAN relaxation and single point of a guest at one site, in VASP, 5 runs (132 atoms): 3,400 to 6,448 s each on 32 vCPUs (AMD EPYC, Intel Xeon).", "PBEsol search for the perfect crystal's volume, in VASP (1 atoms): 79 s on 16 vCPUs (AMD EPYC).", "PBEsol single points on r²SCAN's structures, in VASP, 4 runs (132 atoms): 2,220 to 3,325 s each on 32 vCPUs (AMD EPYC).", "RPBE search for the perfect crystal's volume, in VASP (1 atoms): 108 s on 16 vCPUs (AMD EPYC).", "RPBE single points on r²SCAN's structures, in VASP, 4 runs (132 atoms): 2,992 to 3,627 s each on 32 vCPUs (AMD EPYC)."]}